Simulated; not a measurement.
{"formula": "Ba2RhPtBi4", "space_group": "Amm2", "property": "electric field gradients and quadrupole couplings", "method": {"name": "r²SCAN+rVV10", "program": "dft", "known_error": "These runs use's own PAW data, which differ from the ground state's."}, "notes": ["Spin–orbit coupling is left out, which can move the gradients at and beside Pt and Bi. In our tests it moved some heavy elements' by next to nothing, and Bi's in Bi₂Se₃ by over half.", "We haven't compared a gradient at Pt with measurement, so the known error doesn't cover it."], "caution": "Some of these results are doubtful; see the notes after them.", "structure": {"cell": {"a": 5.061, "b": 4.946, "c": 19.171}, "sites": [["Ba", "2a", 0, 0, 0], ["Ba", "2b", 0.5, 0, 0.2157], ["Rh", "2a", 0, 0, 0.7978], ["Pt", "2b", 0.5, 0, 0.4234], ["Bi", "2a", 0, 0, 0.3588], ["Bi", "2a", 0, 0, 0.6591], ["Bi", "2b", 0.5, 0, 0.5647], ["Bi", "2b", 0.5, 0, 0.8557]], "relaxed_in": "r²SCAN+rVV10", "starting_structure": "a calculated one from the Open Quantum Materials Database"}, "values": {"sites": {"Ba1": {"Vzz_1e21_V_per_m2": -1.3, "asymmetry": 0.72, "isotope": "137Ba", "quadrupole_coupling_size_MHz": 7.4, "highest_NQR_line_MHz": 4.0}, "Ba2": {"Vzz_1e21_V_per_m2": 1.95, "asymmetry": 0.62, "isotope": "137Ba", "quadrupole_coupling_size_MHz": 11.1, "highest_NQR_line_MHz": 5.91}, "Rh": {"Vzz_1e21_V_per_m2": 0.66, "asymmetry": 0.06}, "Pt": {"Vzz_1e21_V_per_m2": 2.73, "asymmetry": 0.14}, "Bi1": {"Vzz_1e21_V_per_m2": 40.3, "asymmetry": 0.67, "Vzz_axis": "along a", "isotope": "209Bi", "quadrupole_coupling_size_MHz": 411, "highest_NQR_line_MHz": 66.0}, "Bi2": {"Vzz_1e21_V_per_m2": 57.5, "asymmetry": 0.94, "Vzz_axis": "along a", "isotope": "209Bi", "quadrupole_coupling_size_MHz": 587, "highest_NQR_line_MHz": 90.5}, "Bi3": {"Vzz_1e21_V_per_m2": -59.0, "asymmetry": 0.8, "Vzz_axis": "along b", "isotope": "209Bi", "quadrupole_coupling_size_MHz": 602, "highest_NQR_line_MHz": 94.9}, "Bi4": {"Vzz_1e21_V_per_m2": 32.7, "asymmetry": 0.87, "Vzz_axis": "along b", "isotope": "209Bi", "quadrupole_coupling_size_MHz": 334, "highest_NQR_line_MHz": 52.1}}}, "ground_state": {"method": "r²SCAN+rVV10", "program": "dft", "energy_above_hull_meV_per_atom": 0, "magnetic_order": "none"}, "notes_on_the_results": {"notes": ["The gradients are for atoms at rest. Vzz is the tensor's principal value of largest size. A coupling is the size of eQVzz/h, for the isotope's tabulated quadrupole moment Q (Stone, IAEA, INDC(NDS)-0833, 2021, and for Bi arXiv:2503.19488). A site's number counts its element's sites in the structure's order.", "By Löwdin's projections in the DFT code, Bi1's p orbital along the axis of Vzz holds 0.98 electrons, and the two across it 1.12 each on average; Bi2's p orbital along the axis of Vzz holds 0.95 electrons, and the two across it 1.21 each on average; Bi3's p orbital along the axis of Vzz holds 1.35 electrons, and the two across it 1.04 each on average. These counts move charge from anions to cations, so they compare only between sites with like neighbours, and to about 0.03 electron. In our tests such counts followed large changes of a gradient, but not always those of about 10%.", "The gradient at Pt is what is left of large parts that cancel.", "At Ba1, Ba2, Rh and Pt, a coarser mesh of k-points may change the gradient by up to a quarter, or by 0.04 × 10²¹ V/m² where it is small.", "Where the asymmetry is near 1, Vzz's sign and axis say little."]}, "run_times": {"this_property": ["r²SCAN+rVV10 single point with electric field gradients (8 atoms, 1,728 k-points): 2.1 min on 4 vCPUs (Intel Xeon).", "r²SCAN+rVV10 single point with electric field gradients on a coarser k-mesh as a check (8 atoms, 800 k-points): 2.2 min on 4 vCPUs (Intel Xeon).", "r²SCAN+rVV10 single point (8 atoms, 384 k-points): 24 s on 16 vCPUs (AMD EPYC).", "Together these used 24 vCPU-minutes."]}}